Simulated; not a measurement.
{"fragment": "Ni(iPr-amd)2", "formula": "NiC16H34N4", "covered_by": "N(CH3)2*, 2 in the cell, or 1.3 a nm²", "abbreviations": {"iPr-amd": "N,N'-diisopropylacetamidinate, C8H17N2"}, "face": "NiSi(111)", "about": "Part of a network of reactions for the thermal atomic layer deposition of NiSi on itself. The slab was cut from the crystal at rev-vdW-DF2's lattice (a = 5.156, b = 3.364, c = 5.600 Å), and is 8.2 Å thick, with its lowest 57% of atoms held and Ni and Si outermost. In rev-vdW-DF2 it had the lowest surface energy, by only 1 to 3%, of 39 endings of 9 low-index faces that aren't polar, each in its smallest cell, at chemical potentials midway between those of the film's equilibria with its two neighbouring solids. In rev-vdW-DF2's tests of this slab with Cl, CO and an adatom, a finer k-mesh than the energies' moved an energy of adsorption by up to 0.01 eV (0.8%), a wider cell (where the site was the same) by 0.009 eV (0.7%), and more held layers by 0.03 eV (2.3%), where the percentages are of those energies' mean size.", "method": "Plane-wave PAW DFT in our DFT code. rev-vdW-DF2 made the structures and vibrations, from starts that learned potentials proposed, and r²SCAN+rVV10, optB88-vdW and RPBE are single points on those structures. optB88-vdW is close kin to rev-vdW-DF2, so their agreement shows little. RPBE has no dispersion, so it binds large fragments too weakly, to the slab and to each other. A star marks what is adsorbed. Energies are electronic, with no zero-point energy unless they say so. PET-MAD ran with D3 dispersion. The slab is Ni56Si64, with its lowest 68 atoms held, in a cell of 1.54 nm² by 30 Å, with a dipole correction. Its k-mesh is 2×2 shifted for structures and 3×3 shifted for energies, which are extrapolated from a Gaussian smearing of 0.2 eV. Each energy had a search for lower electronic states. rev-vdW-DF2's also tested for a magnet, and the other methods have spin only where it found one. In a bond or a structure the slab's atoms are marked (s) and the layer's (l), and z is from the slab's highest atom under the layer alone. Atoms count as bonded within 1.22 times the sum of their covalent radii plus 0.1 Å, and hollows of different stacking aren't told apart. Wavenumbers are with the slab held still, so by the reduced mass the stretch of a bond to one of its atoms is too low, by up to about half where that atom is much the lighter. The layer is held still too, so the stretch of a heavy atom's bond to one of its light atoms can be several times too low. The layer's copies are spectators, and whatever the equation names is added to them. Every structure has that same count, which stay whole on the slab but are arranged anew, and its energy is taken against the layer alone, as its own search arranged it, which needn't be the lowest way. What is added can squeeze the spectators into the rest of a small cell, which can cost more than on a wide face at this coverage. Only a metal atom that is added, bare or in a complex, may bond to spectators, and not if one of its ligands is their like. Any other bond to one counts as another species, and so as another step. Whether such a layer would form, or last at a process's temperature, isn't tested here.", "the_layer_alone_in_rev-vdW-DF2": {"copies_by_their_bonds": {"N to 1 Si": 2}}, "known_errors": ["Against 9 binding energies of H, O and small molecules on Ru, Rh and Ir, derived from measurements, the mean absolute error was 0.33 eV (29% of the mean size) in rev-vdW-DF2, 0.49 (43%) in r²SCAN+rVV10, 0.33 (29%) in optB88-vdW and 0.29 (25%) in RPBE. In rev-vdW-DF2, all of them were too strong. RPBE's error is mostly that of NH₃ and two alkanes, which it binds too weakly or not at all. In rev-vdW-DF2, 7 differences between them of over 0.2 eV (0.61 on average) were 25% off, and 100% had the right sign. So rev-vdW-DF2 missed our pass mark (0.2 eV and 25%, with differences under 50% off and 85% right in sign). Trends between faces are barely tested. No measured case had a halogen, a precursor or a large ligand, or was on Mo or a compound.", "In all 26 whole reactions that were checked against tabulated enthalpies (of metal halides, carbonyls and RuO₄), all four methods put the way from the gaseous precursor to the film too far uphill, by a mean 1.6 to 1.9 eV a molecule (47% to 57% of the mean size). Their spread doesn't show this error, and how it's shared among the steps is unknown.", "That check is of clean faces. Among spectators only two values were checked, water's binding among O on Ru and CO's barrier to burning among O on Rh (with 0.44 of a layer, against the measured 0.5), and the mean absolute error was 0.18 eV (20% of the mean size) in rev-vdW-DF2, 0.33 (37%) in r²SCAN+rVV10, 0.18 (21%) in optB88-vdW and 0.27 (30%) in RPBE. These are too few for a pass.", "A lower arrangement may exist. A fragment that is no step's reactant has seldom had such a start.", "Of 161 random states and tops on covered faces, a search twice as long from another seed found one lower by over 0.1 eV for 29 (18%), by 1.12 eV at most, and only a higher one for 25. It found one for 1 of the 2 that had none.", "In 14 random cases with no spin in the narrower cells, VASP's r²SCAN+rVV10 gave the saddles' heights over their two ends within 0.008 eV of this program's on average (1.0% of their mean size), and 0.04 eV at worst."], "search": "The learned potential PET-MAD relaxed 56 starts, and then 48 changes to the lowest. The starts brought the free molecule down onto the layer or into a hole in it, or took its poses from the clean face, so a lower form may lie behind a barrier. One more had DFT's state on the clean face, held while the spectators settled. Another learned potential relaxed the lowest again. DFT relaxed 6 of the proposed structures.", "reaction": "Ni(iPr-amd)2(g) → Ni(iPr-amd)2*", "its_energy_eV": {"covered": {"rev-vdW-DF2": -2.91, "r²SCAN+rVV10": -3.19, "optB88-vdW": -3.24, "RPBE": 1.3, "range": "4.54 eV, 171% of their mean size (0.33 eV without RPBE)", "signs": "differ, but only by RPBE's"}, "clean": {"rev-vdW-DF2": -3.56, "r²SCAN+rVV10": -3.88, "optB88-vdW": -3.8, "RPBE": -0.1}}, "rise_from_the_clean_face_eV": {"rev-vdW-DF2": 0.65, "r²SCAN+rVV10": 0.69, "optB88-vdW": 0.56, "RPBE": 1.4, "range": "0.84 eV, 102% of their mean size (0.13 eV without RPBE)", "signs": "agree"}, "entrance": "PET-MAD pressed the molecule through the layer onto the slab and lifted it off in several ways, and DFT relaxed only the highest point of the lowest one or two, with the height of its centre held and springs that keep its bonds from stretching far, which can raise it. A point whose layer then moved by over 0.8 Å is passed over, so the easiest way in may be lower. It lay 4.6 Å from the slab, and at -0.40 eV against the free molecule in rev-vdW-DF2. So no clear barrier over the gas was seen, but the potential may hide one further in. The layer moved by up to 0.5 Å in that relaxation, so a point further in may lie higher.", "in_rev-vdW-DF2": {"bonded": "Ni to 2 Ni and 3 Si; N to 1 Si (×2)", "bonded_on_the_clean_face": "Ni to 2 Ni and 3 Si; N to 1 Si (×2)", "bonds_to_the_slab_Å": {"Ni1–Si(s)": [2.21, 2.26, 2.39], "Ni1–Ni(s)": [2.69, 2.75], "N7–Si(s)": [1.83], "N45–Si(s)": [1.87]}, "own_bonds_Å": {"C2–C6": 1.5, "Ni1–N7": 2.25, "C6–N7": 1.42, "N7–C8": 1.5, "C8–C10": 1.53, "C8–C14": 1.53, "Ni1–N18": 2.17, "C6–N18": 1.29, "N18–C19": 1.49, "C19–C21": 1.53, "C19–C25": 1.54, "C29–C33": 1.51, "C33–N34": 1.28, "N34–C35": 1.47, "C35–C37": 1.52, "C35–C41": 1.54, "Ni1–N45": 2.19, "C33–N45": 1.43, "N45–C46": 1.5, "C46–C48": 1.53, "C46–C52": 1.53}, "bader_charge_e": -1.39, "bader_charges_e": {"Ni1": 0.02, "C2": -0.0, "C6": 0.98, "N7": -1.36, "C8": 0.32, "C10": 0.01, "C14": 0.02, "N18": -1.1, "C19": 0.31, "C21": 0.01, "C25": 0.02, "C29": -0.0, "C33": 0.97, "N34": -1.09, "C35": 0.34, "C37": 0.02, "C41": 0.02, "N45": -1.3, "C46": 0.32, "C48": 0.02, "C52": 0.01}, "work_function_eV": {"the_layer_alone": 4.3, "with_it": 3.38}, "to_the_nearest_spectators_Å": ["H32–H(l) 2.20", "H55–H(l) 2.42"], "structure_Å": "Ni1 0.00 0.00 1.06; C2 2.81 2.44 2.68; H3 2.45 3.47 2.59; H4 3.66 2.31 1.99; H5 3.19 2.29 3.70; C6 1.74 1.44 2.33; N7 2.11 0.18 1.81; C8 2.82 -0.73 2.78; H9 2.74 -1.72 2.31; C10 4.30 -0.40 2.97; H11 4.77 -1.22 3.54; H12 4.82 -0.32 2.00; H13 4.46 0.53 3.54; C14 2.10 -0.76 4.12; H15 1.05 -1.03 3.99; H16 2.58 -1.51 4.77; H17 2.17 0.21 4.64; N18 0.46 1.61 2.44; C19 -0.07 2.88 3.00; H20 0.33 3.71 2.38; C21 -1.60 2.95 2.92; H22 -1.98 2.66 1.93; H23 -2.06 2.32 3.69; H24 -1.91 3.99 3.09; C25 0.34 3.07 4.46; H26 -0.01 2.22 5.07; H27 1.42 3.18 4.61; H28 -0.14 3.98 4.85; C29 -2.12 -3.48 3.10; H30 -1.79 -4.53 3.11; H31 -2.44 -3.21 4.12; H32 -3.00 -3.42 2.44; C33 -1.03 -2.58 2.58; N34 0.22 -2.87 2.55; C35 0.68 -4.15 3.12; H36 0.09 -4.98 2.67; C37 2.15 -4.39 2.76; H38 2.33 -4.27 1.69; H39 2.44 -5.41 3.06; H40 2.80 -3.68 3.29; C41 0.53 -4.20 4.64; H42 1.10 -3.39 5.11; H43 -0.52 -4.12 4.97; H44 0.93 -5.16 5.03; N45 -1.45 -1.35 1.98; C46 -2.39 -0.48 2.77; H47 -2.35 0.48 2.24; C48 -1.85 -0.27 4.19; H49 -1.82 -1.21 4.76; H50 -0.84 0.15 4.16; H51 -2.50 0.42 4.74; C52 -3.86 -0.90 2.80; H53 -4.06 -1.72 3.51; H54 -4.20 -1.20 1.80; H55 -4.46 -0.04 3.11; Ni(s) 0.48 0.08 -1.65; Si(s) -0.70 1.60 -0.38; Si(s) -1.43 -1.40 0.11; Ni(s) 0.79 -2.21 -0.24; Si(s) 2.15 -0.18 0.02; H(l) -5.20 -3.47 2.47; H(l) -6.12 1.43 2.15"}, "run_times": ["a search for a fragment's layers with the learned potential PET-MAD (228 atoms): 10,190 s on 16 vCPUs (Intel Xeon).", "anneals by molecular dynamics, and relaxations with a learned potential, and not DFT (138 atoms): 122 s on one shared H100.", "relaxations with a learned potential, and not DFT, 2 runs (138 to 193 atoms): 2 s each on one shared H100.", "rev-vdW-DF2 relaxation of a slab in our DFT code, 11 runs (138 to 193 atoms): 197 to 777 s each on 16 vCPUs (AMD EPYC, Intel Xeon).", "rev-vdW-DF2 single point on a slab in our DFT code, with a search for lower electronic states, 5 runs (138 to 193 atoms): 61 to 1,428 s each on 16 vCPUs (AMD EPYC, Intel Xeon).", "a search for a fragment's poses with the learned potential PET-MAD (175 atoms): 8,866 s on 16 vCPUs (Intel Xeon).", "a search for a fragment's poses among spectators with the learned potential PET-MAD (193 atoms): 2,820 s on 16 vCPUs (AMD EPYC).", "a search for spectators' places around a held fragment with the learned potential PET-MAD (193 atoms): 181 s on 16 vCPUs (AMD EPYC).", "r²SCAN+rVV10 single point on a slab in our DFT code, with a search for lower electronic states, 4 runs (138 to 193 atoms): 282 to 847 s each on 16 vCPUs (AMD EPYC, Intel Xeon).", "optB88-vdW single point on a slab in our DFT code, with a search for lower electronic states, 4 runs (138 to 193 atoms): 137 to 243 s each on 16 vCPUs (AMD EPYC, Intel Xeon).", "RPBE single point on a slab in our DFT code, with a search for lower electronic states, 4 runs (138 to 193 atoms): 78 to 215 s each on 16 vCPUs (AMD EPYC, Intel Xeon).", "rev-vdW-DF2 force constants of an adsorbate by finite differences in our DFT code, 10 runs (193 atoms): 1,045 to 2,842 s each on 16 vCPUs (AMD EPYC, Intel Xeon).", "rev-vdW-DF2 relaxation with a molecule's height held in our DFT code, with the learned potential PET-MAD choosing the steps, 2 runs (193 atoms): 555 to 802 s each on 16 vCPUs (AMD EPYC, Intel Xeon).", "a run of our DFT code that needed more memory, 2 runs (138 to 193 atoms): 346 to 410 s each on 16 vCPUs (AMD EPYC, Intel Xeon).", "rev-vdW-DF2 single point on a slab in our DFT code, with a search for lower electronic states, 2 runs (138 to 193 atoms): 460 to 574 s each on 32 vCPUs (AMD EPYC)."]}